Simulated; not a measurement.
{"material": "R-3 Pd₂₀Te₇(01-12) on Fm-3m ScAs(100)", "family": "joints between two conductors", "design": {"substrate": "ScAs", "film": "Pd20Te7", "fit": 1}, "method": "One abrupt interface between two stoichiometric slabs in vacuum, at 0 K, with the film strained to the substrate. Indices are on the axes of each space group's standard setting. Each crystal was relaxed beforehand in r²SCAN+rVV10 in VASP. The learned potential PET-MAD ranked its faces and endings, and with D3 chose the arrangement, and but for magnetic metals and some other magnets set the film's thinning and inner displacements and each slab's far face, which DFT holds as they are. r²SCAN+rVV10 in our DFT code (PAW, 480 eV, dipole correction) relaxed up to 6 Å on each side of the interface, and the same atoms of each slab alone, for up to three pairs of endings. The values are those of the pair with the highest work of separation less the cost of its two cuts, which is the potential's less what the bare slabs gain in DFT.", "check_against_measurements": {"summary": "The works were compared with published values for 30 pairs. The 6 pairs of solid elements, whose values rest on estimated surface energies, were 0.27 J/m² off (root mean square), but the 24 of a metal on a carbide, nitride or boride, mostly measured as liquid drops and then raised by 28% (the median by which the solid metals' calculated surface energies exceed their liquids' measured surface tensions), were 1.3 J/m² too high on average, and their differences hardly beat predicting none (1.15 against 1.26 J/m²). The work functions of 41 faces, nearly all of elements, were 0.31 eV off, and 0.11 eV too low on average. Works between other compounds, and the distance, are unchecked. About a fifth of the library was added after this comparison: most of its magnets, ordered alloys and semimetals, every crystal of over 24 atoms, and those with Pr, Nd or a noble gas.", "properties": {"work of separation": {"bar": "missed, with an error in a change of 1.18 J/m², against a bar of 0.45 and 1.44 for predicting no change", "least_change_taken_as_resolved": "1.45 J/m²"}, "contact potential": {"bar": "missed, with an error in a change of 0.41 eV, against a bar of 0.30 and 0.82 for predicting no change", "least_change_taken_as_resolved": "0.45 eV"}}}, "warnings": ["Only those faces of Pd₂₀Te₇ that have small cells were tried, so it may have one of lower energy.", "Nothing tests how far the two crystals would react in time, or whether this interface could be grown. Other faces, endings or oxygen contents can give very different values."], "caution": "Some of these results are doubtful; see the notes after them.", "substrate": {"formula": "ScAs", "space_group": "Fm-3m", "lattice_lengths_A": [5.47, 5.47, 5.47], "face": "(100)", "cells_in_the_ending": 1, "outer_planes_before_relaxing": "ScAs, ScAs at 2.7 Å", "on_the_relaxed_bare_face": "each element's outermost atom lies at a depth of 0.0 Å for As and 0.2 Å for Sc", "bare_work_function_eV": 4.34}, "film": {"formula": "Pd20Te7", "space_group": "R-3", "lattice_lengths_A": [11.879, 11.879, 11.262], "face": "(01-12)", "cells_in_the_ending": 1, "outer_planes_before_relaxing": "Pd, PdTe at 0.6 Å, Pd₃Te at 1.1 Å, Pd₂ at 1.5 Å", "on_the_relaxed_bare_face": "each element's outermost atom lies at a depth of 0.0 Å for Pd and 0.2 Å for Te", "note": "The lattice lengths are the unstrained crystal's, and the bare levels the strained film's.", "bare_work_function_eV": 4.69}, "fit": "1 cell of Pd₂₀Te₇(01-12) on 6 of ScAs(100), with [01-1-1] along [011], in 89.8 Å² and 141 atoms; the film is strained by −1.1% and −2.3% in the plane and +2.8% along its normal", "values": {"work_of_separation_J_per_m2": 1.61, "shortest_distance_across_A": 2.52, "contact_potential_eV": 0.35}, "standard_errors": {}, "definitions": {"work_of_separation_J_per_m2": "The energy to part the interface into two relaxed slabs, with the film still strained.", "shortest_distance_across_A": "The shortest distance between an atom of the substrate and one of the film.", "contact_potential_eV": "The film's work function less the substrate's, on the bare faces that join."}, "search": ["the learned potential PET-MAD, with D3's dispersion, relaxed 30 placings of 3 pairs of endings, and has a work of separation of 1.75 J/m² for this one", "ScAs ends, before relaxing and in one cell of its face, in ScAs, ScAs at 2.7 Å", "Pd₂₀Te₇ ends, before relaxing and in one cell of its face, in Pd, PdTe at 0.6 Å, Pd₃Te at 1.1 Å, Pd₂ at 1.5 Å"], "other_endings": ["in the same DFT with Pd₂₀Te₇ ending in PdTe, Pd₃Te at 0.6 Å, Pd₂ at 1.1 Å, Pd₃Te at 1.5 Å, which ranks 0.13 J/m² behind: contact potential +0.44 eV and work of separation 1.40 J/m², with a bare work function of 4.78 eV for Pd₂₀Te₇ and Pd–As nearest across (its joined cell's furthest atom, of Pd, moved 1.12 Å)", "in the same DFT with Pd₂₀Te₇ ending in PdTe, Pd₂Te at 0.3 Å, Pd₂ at 0.8 Å, Pd₃Te at 1.2 Å, which ranks 0.21 J/m² behind: contact potential +0.44 eV and work of separation 1.39 J/m², with a bare work function of 4.78 eV for Pd₂₀Te₇ and Pd–As nearest across (its joined cell's furthest atom, of Pd, moved 1.11 Å)"], "bonding": "shortest distance across 2.52 Å (Pd–As, the film's atom first); contacts within 1.17 times their covalent radii and 0.7 Å of both atoms' shortest: Pd–As 12.3 per nm² at 2.52–2.74 Å, Pd–Sc 12.3 per nm² at 2.56–3.52 Å, Te–Sc 2.2 per nm² at 2.83–2.96 Å", "structure": {"cell_A": [[7.736, 0.0, 0.0], [0.0, 11.604, 0.0], [0.0, 0.0, 40.32]], "symbols": "Sc As Sc As Sc As Sc As Sc As Sc As Sc As Sc As Sc As Sc As Sc As Sc As Sc As Sc As Sc As Sc As Sc As Sc As Sc As Sc As Sc As Sc As Sc As Sc As Sc As Sc As Sc As Sc As Sc As Sc As Te Pd Te Pd Pd Pd Pd Te Pd Pd Pd Pd Te Pd Pd Pd Pd Te Pd Pd Pd Pd Te Pd Te Pd Pd Te Pd Te Pd Pd Pd Pd Te Pd Pd Pd Pd Te Pd Pd Pd Pd Te Pd Pd Pd Pd Te Pd Te Pd Pd Te Pd Te Pd Pd Pd Pd Te Pd Pd Pd Pd Te Pd Pd Pd Pd Te Pd Pd Pd Pd Te Pd Te Pd Pd", "substrate_atoms": 60, "positions_from_the_learned_potential_A": [[7.73, 0.0, 6.69], [1.94, 1.94, 6.51], [1.93, 1.94, 9.31], [7.73, 0.0, 9.33], [0.0, 0.0, 12.05], [1.93, 1.93, 12.05], [1.93, 1.91, 14.78], [0.01, 11.59, 14.78], [7.73, 0.03, 17.49], [1.93, 1.89, 17.59], [7.73, 3.87, 6.69], [1.94, 5.8, 6.51], [1.93, 5.8, 9.31], [7.73, 3.87, 9.33], [-0.0, 3.87, 12.05], [1.93, 5.8, 12.05], [1.93, 5.82, 14.8], [0.01, 3.87, 14.72], [0.07, 3.9, 17.34], [2.0, 5.78, 17.62], [7.73, 7.74, 6.69], [1.94, 9.67, 6.51], [1.93, 9.67, 9.31], [7.73, 7.74, 9.33], [-0.0, 7.74, 12.05], [1.93, 9.67, 12.05], [1.93, 9.66, 14.82], [0.01, 7.74, 14.84], [0.01, 7.69, 17.59], [1.97, 9.65, 17.71], [3.87, 0.0, 6.69], [5.8, 1.94, 6.51], [5.8, 1.94, 9.31], [3.87, 0.0, 9.33], [3.87, -0.0, 12.05], [5.8, 1.93, 12.05], [5.8, 1.93, 14.74], [3.86, 11.59, 14.78], [3.91, 0.1, 17.45], [5.85, 1.94, 17.46], [3.87, 3.87, 6.69], [5.8, 5.8, 6.51], [5.8, 5.8, 9.31], [3.87, 3.87, 9.33], [3.87, 3.87, 12.05], [5.8, 5.8, 12.05], [5.79, 5.82, 14.76], [3.85, 3.86, 14.68], [3.87, 3.71, 17.27], [5.81, 5.73, 17.44], [3.87, 7.74, 6.69], [5.8, 9.67, 6.51], [5.8, 9.67, 9.31], [3.87, 7.74, 9.33], [3.87, 7.74, 12.05], [5.8, 9.67, 12.05], [5.81, 9.67, 14.79], [3.86, 7.75, 14.79], [3.9, 7.67, 17.49], [5.82, 9.72, 17.53], [4.97, 5.53, 33.81], [2.64, 6.74, 33.24], [6.42, 1.23, 33.46], [7.45, 6.32, 33.07], [3.8, 0.43, 33.19], [5.95, 10.31, 32.91], [3.72, 3.28, 32.84], [0.32, 8.81, 32.88], [1.12, 1.98, 32.52], [2.83, 9.43, 32.39], [6.49, 3.74, 32.44], [5.18, 7.75, 32.27], [1.43, 4.54, 32.14], [5.19, 1.52, 31.08], [3.8, 5.45, 31.06], [7.53, 0.04, 31.0], [1.39, 7.29, 30.85], [2.42, 0.26, 31.06], [6.58, 5.91, 30.5], [4.63, 10.41, 30.58], [7.0, 8.96, 30.35], [2.78, 2.73, 30.1], [3.82, 7.93, 30.07], [7.72, 2.81, 30.02], [5.26, 3.72, 29.74], [1.92, 9.81, 29.47], [1.8, 5.21, 29.06], [6.23, 11.38, 28.73], [3.75, 0.61, 28.45], [7.65, 7.1, 28.44], [0.97, 0.6, 28.4], [4.51, 6.01, 28.35], [6.94, 4.61, 27.93], [4.75, 9.22, 27.93], [1.36, 3.09, 27.58], [2.33, 7.79, 27.58], [4.07, 3.29, 27.46], [7.62, 9.57, 27.41], [6.57, 1.92, 27.13], [2.47, 10.42, 26.73], [6.12, 7.32, 26.32], [5.06, 11.28, 26.04], [0.88, 5.95, 25.99], [2.61, 1.46, 25.87], [3.59, 6.15, 25.87], [0.2, 0.02, 25.52], [5.74, 4.63, 25.53], [0.43, 3.23, 25.1], [3.98, 8.64, 25.06], [5.03, 2.14, 25.02], [1.19, 8.62, 25.0], [6.47, 9.48, 24.65], [3.14, 3.92, 24.43], [2.97, 11.06, 23.97], [7.46, 5.5, 23.73], [5.09, 6.64, 23.55], [1.1, 1.22, 23.33], [2.28, 6.38, 23.37], [5.72, 0.23, 23.33], [0.35, 10.49, 22.34], [6.0, 3.23, 22.85], [2.5, 8.93, 22.51], [3.48, 1.92, 22.37], [5.33, 9.28, 22.26], [1.12, 3.71, 22.37], [0.07, 7.69, 22.29], [3.59, 4.57, 21.72], [7.31, 1.28, 21.13], [6.12, 5.5, 21.26], [1.74, 0.07, 19.55], [3.77, 7.35, 20.96], [4.76, 0.21, 20.87], [1.23, 6.01, 20.02], [6.86, 10.44, 19.85], [1.42, 8.87, 20.04], [5.04, 2.59, 19.78], [6.35, 7.84, 20.17], [2.31, 2.89, 19.85], [7.52, 3.67, 20.1], [4.03, 9.72, 19.39], [4.1, 5.29, 19.27]], "relaxed_positions_A": [[7.73, 0.0, 6.69], [1.94, 1.94, 6.51], [1.93, 1.94, 9.31], [7.73, 0.0, 9.33], [0.0, 0.0, 12.05], [1.93, 1.93, 12.05], [1.93, 1.91, 14.78], [-0.0, 11.6, 14.79], [7.71, 0.01, 17.5], [1.91, 1.9, 17.6], [7.73, 3.87, 6.69], [1.94, 5.8, 6.51], [1.93, 5.8, 9.31], [7.73, 3.87, 9.33], [0.0, 3.87, 12.05], [1.93, 5.8, 12.05], [1.93, 5.81, 14.79], [0.01, 3.87, 14.72], [0.03, 3.87, 17.34], [1.96, 5.78, 17.66], [7.73, 7.74, 6.69], [1.94, 9.67, 6.51], [1.93, 9.67, 9.31], [7.73, 7.74, 9.33], [0.0, 7.74, 12.05], [1.93, 9.67, 12.05], [1.93, 9.67, 14.83], [0.01, 7.74, 14.82], [0.01, 7.71, 17.54], [1.95, 9.66, 17.75], [3.87, 0.0, 6.69], [5.8, 1.94, 6.51], [5.8, 1.94, 9.31], [3.87, 0.0, 9.33], [3.87, 0.0, 12.05], [5.8, 1.93, 12.05], [5.8, 1.93, 14.75], [3.86, 11.59, 14.77], [3.89, 0.07, 17.45], [5.81, 1.93, 17.52], [3.87, 3.87, 6.69], [5.8, 5.8, 6.51], [5.8, 5.8, 9.31], [3.87, 3.87, 9.33], [3.87, 3.87, 12.05], [5.8, 5.8, 12.05], [5.79, 5.81, 14.76], [3.85, 3.86, 14.7], [3.85, 3.74, 17.3], [5.81, 5.74, 17.46], [3.87, 7.74, 6.69], [5.8, 9.67, 6.51], [5.8, 9.67, 9.31], [3.87, 7.74, 9.33], [3.87, 7.74, 12.05], [5.8, 9.67, 12.05], [5.8, 9.67, 14.79], [3.86, 7.75, 14.81], [3.9, 7.66, 17.52], [5.8, 9.7, 17.54], [4.95, 5.51, 33.86], [2.62, 6.72, 33.29], [6.39, 1.21, 33.51], [7.43, 6.3, 33.11], [3.78, 0.4, 33.24], [5.93, 10.29, 32.96], [3.69, 3.26, 32.89], [0.3, 8.79, 32.93], [1.1, 1.95, 32.57], [2.81, 9.41, 32.44], [6.47, 3.71, 32.49], [5.16, 7.72, 32.32], [1.41, 4.52, 32.19], [5.17, 1.5, 31.13], [3.77, 5.42, 31.11], [7.51, 0.02, 31.05], [1.37, 7.27, 30.89], [2.4, 0.23, 31.11], [6.56, 5.89, 30.55], [4.61, 10.39, 30.63], [6.98, 8.93, 30.4], [2.76, 2.71, 30.14], [3.8, 7.91, 30.12], [7.7, 2.78, 30.07], [5.24, 3.69, 29.79], [1.9, 9.79, 29.52], [1.78, 5.18, 29.11], [6.21, 11.36, 28.78], [3.73, 0.59, 28.5], [7.63, 7.08, 28.49], [0.95, 0.58, 28.45], [4.49, 5.99, 28.4], [6.92, 4.58, 27.98], [4.73, 9.2, 27.98], [1.34, 3.07, 27.63], [2.31, 7.76, 27.63], [4.04, 3.27, 27.51], [7.59, 9.54, 27.46], [6.55, 1.9, 27.18], [2.45, 10.4, 26.78], [6.1, 7.3, 26.37], [5.04, 11.26, 26.09], [0.86, 5.92, 26.04], [2.59, 1.44, 25.92], [3.57, 6.13, 25.92], [0.18, -0.01, 25.57], [5.72, 4.61, 25.58], [0.41, 3.21, 25.14], [3.96, 8.62, 25.11], [5.01, 2.12, 25.07], [1.17, 8.6, 25.05], [6.44, 9.45, 24.66], [3.12, 3.91, 24.49], [3.03, 11.05, 23.97], [7.43, 5.48, 23.78], [5.05, 6.65, 23.61], [1.11, 1.18, 23.39], [2.22, 6.32, 23.33], [5.84, 0.25, 23.4], [0.46, 10.54, 22.27], [6.02, 3.19, 22.9], [2.5, 8.88, 22.58], [3.51, 1.9, 22.43], [5.35, 9.38, 22.2], [1.13, 3.66, 22.44], [-0.02, 7.77, 22.45], [3.58, 4.55, 21.74], [7.32, 1.32, 21.16], [6.08, 5.49, 21.38], [1.73, 0.08, 19.59], [3.87, 7.38, 21.02], [4.85, 0.2, 20.94], [1.31, 5.99, 20.12], [6.85, 10.41, 19.85], [1.44, 8.84, 20.09], [5.07, 2.64, 19.89], [6.44, 7.77, 20.2], [2.32, 2.86, 19.9], [7.54, 3.73, 20.15], [3.98, 9.77, 19.42], [4.1, 5.31, 19.31]], "largest_force_eV_per_A": 0.038}, "notes_on_the_results": {"warnings": ["ScAs has few states at its Fermi level, which its faces, strain or doping can therefore move, and it's calculated without spin–orbit coupling.", "The joined cell has rearranged, moving an atom of Pd in Pd₂₀Te₇ by 1.4 Å, and another search could end elsewhere."]}, "run_times": ["structure search with the learned potential PET-MAD and D3 (141 atoms): 352 s on 16 vCPUs (AMD EPYC).", "r²SCAN+rVV10 relaxation of a slab in our DFT code, 7 runs (60 to 141 atoms): 113 to 535 s each on 16 vCPUs (AMD EPYC, Intel Xeon).", "r²SCAN+rVV10 single point of a slab in our DFT code, 6 runs (81 to 141 atoms): 359 to 1,060 s each on 60 vCPUs (AMD EPYC, Intel Xeon).", "r²SCAN+rVV10 single point of a slab in our DFT code (60 atoms): 359 s on 16 vCPUs (Intel Xeon)."]}